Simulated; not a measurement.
{"formula": "Ba2Mg3F10", "space_group": "C2/m", "property": "point defect", "of": {"defect": "V on Mg's site", "site": ["Mg", "4i", 0.3227, 0, 0.984]}, "method": {"name": "r²SCAN supercell at one k-point, searched from several starting structures in PBEsol, corrected for its size, and set against HSE06's band edges", "program": "VASP 6.6.1, with our DFT code for the band edges and the permittivity, and pydefect 0.10.1 for the correction", "known_error": "Twenty-nine levels of Ti to Cu, nearly all in tetrahedral semiconductors, were 0.2 eV from measured ones on average, but both in gaps of over 3.5 eV were 0.8 too high; formation energies were 0.5 eV off for Schottky and Frenkel pairs, nearly all in halides, and a like calculation of neutral oxygen vacancies was 0.8 eV off."}, "notes": ["Only the nearest neighbours are listed, so longer bonds may be left out.", "The remaining notes are on the crystal's structure and ground state.", "The gap of a halide in r²SCAN is typically 25 to 35% too narrow, by our tests."], "caution": "Some of these results are doubtful; see the notes after them.", "values": {"stable_charges": null, "transition_levels": null, "formation_energy_with_fermi_level_at_valence_band_top_eV": null, "formation_energy_with_fermi_level_in_mid_gap_eV": null}, "structure": {"cell": {"a": 18.487, "b": 5.931, "c": 7.783, "beta": 112}, "sites": [["Ba", "4i", 0.1143, 0, 0.7203], ["Ba", "4i", 0.2172, 0, 0.3154], ["Mg", "4g", 0, 0.2465, 0], ["Mg", "4i", 0.3227, 0, 0.984], ["Mg", "4i", 0.4262, 0, 0.5456], ["F", "4e", 0.25, 0.25, 0], ["F", "4h", 0, 0.2805, 0.5], ["F", "4i", 0.0168, 0, 0.1801], ["F", "4i", 0.2634, 0, 0.7195], ["F", "4i", 0.3664, 0, 0.2566], ["F", "4i", 0.4781, 0, 0.8179], ["F", "8j", 0.1107, 0.2473, 0.0263], ["F", "8j", 0.148, 0.262, 0.4736]], "relaxed_in": "r²SCAN", "starting_structure": "a calculated one from the Materials Project"}, "ground_state": {"method": "r²SCAN", "program": "our DFT code", "energy_above_hull_meV_per_atom": 0, "magnetic_order": "none"}, "notes_on_the_results": {"notes": ["Charges from +3 to −3 were calculated, in a supercell of 60 atoms whose images lie 9.7 Å apart. There, at one mean-value k-point, away from Γ, VASP relaxed 41 defect structures with PBEsol, and then, with r²SCAN, the best at each charge that the defect held. A relaxation stops, often at its first step in the second functional, once it is predicted to gain under 4 meV more in the first or 8 meV in the second, and that gain is counted. One that runs out of steps may have up to 50 meV left. The size correction (after Kumagai and Oba) uses a static permittivity of 8.7 to 11.4 by axis. Of three sites it is on the one that is lowest at a charge of +3, by 0.38 and 0.96 eV in PBEsol. Its other charges were started only there, and on another site its levels may differ.", "The band edges are HSE06's, by our DFT code, 9.5 eV apart. Aligned by the mean electrostatic potential, HSE06's valence-band top lies 1.08 eV below r²SCAN's, and its conduction-band bottom 0.26 eV above r²SCAN's, whose gap is 8.15 eV with the supercell's settings. Unless it is said below, a deep level stays put while those edges move, so its depth changes by that edge's shift.", "The defect's levels aren't settled, since at a charge of −2 and −3 the whole cell rearranged. Started from the same rearrangement, the perfect supercell gains nothing that matters in PBEsol, so the rearrangement is the defect's own, and reaches too far for this cell.", "The study goes on without counting those runs of the defect, so none of the numbers below is settled. As the Fermi level rises through the gap, the defect's charge goes from +3 to +2, then +1, then 0, then −1. (+3/+2) lies 0.83 eV above the valence-band top and 8.66 eV below the conduction-band bottom. (+2/+1) lies 2.86 eV above the valence-band top and 6.62 eV below the conduction-band bottom. (+1/0) lies 5.40 eV above the valence-band top and 4.09 eV below the conduction-band bottom. (0/−1) lies 8.94 eV above the valence-band top and 0.54 eV below the conduction-band bottom.", "At a charge of +3, it has 6 F at 1.77 to 1.82 Å, where Mg had 6 F at 1.94 to 2.04 Å. At a charge of +2, with one unpaired electron and 89% of the atoms' spin on one V, it has 6 F at 1.78 to 1.91 Å, where Mg had 6 F at 1.94 to 2.04 Å. At a charge of +1, with two unpaired electrons and 97% of the atoms' spin on one V, it has 6 F at 1.89 to 2.00 Å, where Mg had 6 F at 1.94 to 2.04 Å. At a charge of 0, with three unpaired electrons and 97% of the atoms' spin on one V, it has 6 F at 2.04 to 2.10 Å, where Mg had 6 F at 1.94 to 2.04 Å. At a charge of −1, with four unpaired electrons and 92% of the atoms' spin on one V, it has 6 F at 2.08 to 2.39 Å, where Mg had 6 F at 1.94 to 2.04 Å, and lies 0.3 Å off the site, and one F atom has moved 0.8 Å off its site.", "Formation energy, not settled: −0.50 eV with the Fermi level in mid-gap (−8.94 eV at the valence-band top and −0.39 eV at the conduction-band bottom), under the conditions of growth that favour the defect most, with chemical potentials, counted from the elements at 0 K, of 0.00 eV for V and −2.38 eV for Mg, in equilibrium with solid Ba₂V₃F₁₀ from Alexandria. Where the energy is below zero, the defect would form until it had moved the Fermi level.", "At a charge of 0 the defect can capture a hole from the valence-band top, which frees 5.40 eV. Its luminescence isn't settled, since its levels aren't, so these numbers are only for information. The atoms then move, by 2.8 amu^½ Å in mass-weighted distance, and give 1.82 eV to phonons, so the emission peaks at 3.58 eV. Of that relaxation, 0.72 eV is the correction for the cell's size, mostly for the ions' polarisation beyond it. The motion and its forces are only those within the cell. By the forces that set off that motion, the phonons' mean energy is 55 meV, and so the Huang–Rhys factor is 33. That makes the band 0.74 eV wide at half its height in the cold, and 0.84 eV at 300 K. The two states' parabolas cross 1.8 eV up, which is the classical barrier to capture without light. Any error in HSE06's gap passes into these energies.", "At a charge of −2 and −3 at least one starting structure didn't settle, or rearranged the whole cell, and is left out. Where V has a partly filled d or f shell, its levels are less sure, since r²SCAN misplaces such a shell.", "These further numbers aren't settled. States at a charge of −2 and −3 aren't counted, since the whole cell rearranged. If they are counted, then by r²SCAN's own states, at +3, +2, +1, 0, −1, −2 and −3, (0/−2) lies 0.77 eV below the conduction-band bottom, and the uncounted state at a charge of −3 misses being stable by 0.55 eV."]}, "run_times": {"this_property": ["Our DFT code, r²SCAN single point (30 atoms, 24 k-points): 8 s on 16 vCPUs (Intel Xeon).", "Our DFT code, HSE06 single point with band energies (30 atoms, 16 k-points, bands at 1 k-point): 2.1 min on 16 vCPUs (AMD EPYC).", "Our DFT code, r²SCAN single point with band energies (30 atoms, 48 k-points, bands at 4 k-points): 13 s on 16 vCPUs (AMD EPYC).", "Our DFT code, r²SCAN DFPT Γ-point phonons, permittivity and Born charges with their ground state (30 atoms, 24 k-points, further k-points of its own for the field's response): 5 s on one H100 GPU.", "pydefect, finite-size charge corrections, 46 runs: 2 to 4 s each on 4 vCPUs, summing to 1.8 min.", "Its runs, timed or not, include those on the perfect crystal, and any on an element, but not those behind its hull of competing phases."]}}